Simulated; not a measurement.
{"formula": "La2AsN", "space_group": "P2/c", "property": "electric field gradients and quadrupole couplings", "method": {"name": "r²SCAN+rVV10", "program": "dft", "known_error": "In our tests on 74 crystals, 83 quadrupole couplings of various elements lay typically 10% from the measured ones, and within 25% four times in five, though small ones can be far off."}, "notes": ["The gradients are for atoms at rest. Vzz is the tensor's principal value of largest size. A coupling is the size of eQVzz/h, for the isotope's tabulated quadrupole moment Q (Stone, IAEA, INDC(NDS)-0833, 2021). A site's number counts its element's sites in the structure's order."], "caution": "The crystal's structure or ground state is in some doubt; see the notes after the results.", "values": {"sites": {"La1": {"Vzz_1e21_V_per_m2": 14.8, "asymmetry": 0.62, "isotope": "139La", "quadrupole_coupling_size_MHz": 73.6, "highest_NQR_line_MHz": 15.1}, "La2": {"Vzz_1e21_V_per_m2": 14.4, "asymmetry": 0.78, "isotope": "139La", "quadrupole_coupling_size_MHz": 71.6, "highest_NQR_line_MHz": 14.3}, "As": {"Vzz_1e21_V_per_m2": -3.18, "asymmetry": 0.13, "Vzz_axis": "at 71° to its shortest bond (to La)", "isotope": "75As", "quadrupole_coupling_size_MHz": 23.9, "highest_NQR_line_MHz": 12.0}, "N": {"Vzz_1e21_V_per_m2": 1.97, "asymmetry": 0.54, "isotope": "14N", "quadrupole_coupling_size_MHz": 0.973, "highest_NQR_line_MHz": 0.861}}}, "structure": {"cell": {"a": 6.077, "b": 6.039, "c": 12.405, "beta": 116.65}, "sites": [["La", "4g", 0.0918, 0.224, 0.1009], ["La", "4g", 0.3128, 0.229, 0.8512], ["As", "4g", 0.3849, 0.2695, 0.3751], ["N", "4g", 0.0445, 0.1625, 0.6231]], "relaxed_in": "r²SCAN+rVV10", "starting_structure": "a calculated one from the Alexandria database"}, "ground_state": {"method": "r²SCAN+rVV10", "program": "dft", "energy_above_hull_meV_per_atom": 131, "magnetic_order": "none"}, "notes_on_the_results": {"notes": ["Among the atoms of As, Vzz lies along 2 different directions.", "By Löwdin's projections, As's p orbital along the axis of Vzz holds 1.35 electrons, and the two across it 1.32 each on average. These counts move charge from anions to cations, so they compare only between sites with like neighbours, and to about 0.03 electron. In our tests an imbalance of under 0.2 electron followed the gradient poorly.", "The remaining notes are on the crystal's structure and ground state.", "Another structure of this formula, one built by analogy with a form of La₂BiN, in space group P4/nmm, lies 51 meV per atom below the crystal.", "At its size, the gap in r²SCAN+rVV10 is typically 20 to 40% too narrow, by our tests, and can be under half the real one."]}, "run_times": {"this_property": ["r²SCAN+rVV10 single point with electric field gradients (16 atoms, 100 k-points): 36 s on 16 vCPUs (Intel Xeon).", "r²SCAN+rVV10 single point (16 atoms, 100 k-points): 52 s on 16 vCPUs (Intel Xeon).", "Together these used 23 vCPU-minutes."]}}